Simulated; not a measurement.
{"series": "A free film of Hf0.5Zr0.5O2, 6 layers of cations thick, with 4 in each, at its crystal's own lattice, with 2 × (H2O taken up) on each face of the cell, doped with 1 × (1 Ge for Hf) in the cell", "what_changes": "the phase and its face", "about": "These values are gathered from the members' own records, and the series may have further members that aren't given here. A pair of members is compared in the methods that have both. The methods disagree on it if two put it in opposite orders, each by more than any stated margin, and it's otherwise too close to tell if one is within that margin. Signs are counted likewise. A percentage is null where the mean size is within the margin. Agreement between methods doesn't show that they're right.", "quantities": [{"quantity": "the segregation energy from the middle to the top layer, in eV for each atom of the first-named dopant", "methods_and_checks": ["Single points, in VASP unless another code is named, on r²SCAN+rVV10 structures that the learned potential PET-MAD searched, at 0 K with static nuclei. One-shot HSE06 is HSE06's energy and levels on r²SCAN+rVV10's orbitals, without self-consistency. Each member is in the lowest form that was found to keep its phase and its dopants' depth, and their sites in those needn't be alike. r²SCAN+rVV10's segregation energies, against 4 estimated from annealed surfaces (Y in ZrO2 and Al2O3, Ca in MgO and Mg in Al2O3): 143% off on average (our mark is 50%), and 3 are too large in size; 4 of 4 have the right sign. This missed our marks. Their trends across dopants, and the solution energies, are unchecked. A search with twice the effort, from another seed, found a lower form, by over 0.05 eV a cell, in 3 of 35 of the dopants' depths that keep their phase. The largest gain was 1.05 eV a cell, or 70% of their mean solution energy."], "members": [{"member": "monoclinic (P2₁/c), (-111)", "note": "Its record lists doubts.", "r²SCAN+rVV10": -0.666, "r²SCAN": -0.658, "PBEsol": -0.544, "LDA": -0.645, "one-shot HSE06": -0.674}, {"member": "tetragonal (P4₂/nmc), (101)", "r²SCAN+rVV10": -0.345, "r²SCAN": -0.393, "PBEsol": -0.178, "LDA": 0.032, "one-shot HSE06": -0.305}], "agreement": {"margin": 0.03, "all methods": {"on_each_member's_sign": {"agree": 1, "disagree": 1}, "on_each_pair's_order": {"agree": 1, "disagree": 0}}, "r²SCAN against r²SCAN+rVV10": {"on_each_member's_sign": {"agree": 2, "disagree": 0}, "on_each_pair's_order": {"agree": 1, "disagree": 0}, "mean_difference": -0.02, "mean_absolute_difference_as_percent_of_the_mean_size": 5.5, "mean_absolute_difference_in_changes_between_members_as_percent_of_their_mean_size": 17.4}, "PBEsol against r²SCAN+rVV10": {"on_each_member's_sign": {"agree": 2, "disagree": 0}, "on_each_pair's_order": {"agree": 1, "disagree": 0}, "mean_difference": 0.144, "mean_absolute_difference_as_percent_of_the_mean_size": 28.6, "mean_absolute_difference_in_changes_between_members_as_percent_of_their_mean_size": 14.0}, "LDA against r²SCAN+rVV10": {"on_each_member's_sign": {"agree": 1, "disagree": 1}, "on_each_pair's_order": {"agree": 1, "disagree": 0}, "mean_difference": 0.199, "mean_absolute_difference_as_percent_of_the_mean_size": 39.4, "mean_absolute_difference_in_changes_between_members_as_percent_of_their_mean_size": 110.9}, "one-shot HSE06 against r²SCAN+rVV10": {"on_each_member's_sign": {"agree": 2, "disagree": 0}, "on_each_pair's_order": {"agree": 1, "disagree": 0}, "mean_difference": 0.016, "mean_absolute_difference_as_percent_of_the_mean_size": 4.7, "mean_absolute_difference_in_changes_between_members_as_percent_of_their_mean_size": 15.0}}}, {"quantity": "the segregation energy from the middle to the second layer, in eV for each atom of the first-named dopant", "methods_and_checks": ["Single points, in VASP unless another code is named, on r²SCAN+rVV10 structures that the learned potential PET-MAD searched, at 0 K with static nuclei. One-shot HSE06 is HSE06's energy and levels on r²SCAN+rVV10's orbitals, without self-consistency. Each member is in the lowest form that was found to keep its phase and its dopants' depth, and their sites in those needn't be alike. r²SCAN+rVV10's segregation energies, against 4 estimated from annealed surfaces (Y in ZrO2 and Al2O3, Ca in MgO and Mg in Al2O3): 143% off on average (our mark is 50%), and 3 are too large in size; 4 of 4 have the right sign. This missed our marks. Their trends across dopants, and the solution energies, are unchecked. A search with twice the effort, from another seed, found a lower form, by over 0.05 eV a cell, in 3 of 35 of the dopants' depths that keep their phase. The largest gain was 1.05 eV a cell, or 70% of their mean solution energy."], "members": [{"member": "monoclinic (P2₁/c), (-111)", "note": "Its record lists doubts.", "r²SCAN+rVV10": -0.138, "r²SCAN": -0.132, "PBEsol": -0.124, "LDA": -0.124, "one-shot HSE06": -0.121}, {"member": "tetragonal (P4₂/nmc), (101)", "r²SCAN+rVV10": -0.266, "r²SCAN": -0.281, "PBEsol": -0.214, "LDA": -0.172, "one-shot HSE06": -0.281}], "agreement": {"margin": 0.03, "all methods": {"on_each_member's_sign": {"agree": 2, "disagree": 0}, "on_each_pair's_order": {"agree": 1, "disagree": 0}}, "r²SCAN against r²SCAN+rVV10": {"on_each_member's_sign": {"agree": 2, "disagree": 0}, "on_each_pair's_order": {"agree": 1, "disagree": 0}, "mean_difference": -0.0045, "mean_absolute_difference_as_percent_of_the_mean_size": 5.2, "mean_absolute_difference_in_changes_between_members_as_percent_of_their_mean_size": 16.4}, "PBEsol against r²SCAN+rVV10": {"on_each_member's_sign": {"agree": 2, "disagree": 0}, "on_each_pair's_order": {"agree": 1, "disagree": 0}, "mean_difference": 0.033, "mean_absolute_difference_as_percent_of_the_mean_size": 16.3, "mean_absolute_difference_in_changes_between_members_as_percent_of_their_mean_size": 29.7}, "LDA against r²SCAN+rVV10": {"on_each_member's_sign": {"agree": 2, "disagree": 0}, "on_each_pair's_order": {"agree": 1, "disagree": 0}, "mean_difference": 0.054, "mean_absolute_difference_as_percent_of_the_mean_size": 26.7, "mean_absolute_difference_in_changes_between_members_as_percent_of_their_mean_size": 62.5}, "one-shot HSE06 against r²SCAN+rVV10": {"on_each_member's_sign": {"agree": 2, "disagree": 0}, "on_each_pair's_order": {"agree": 1, "disagree": 0}, "mean_difference": 0.001, "mean_absolute_difference_as_percent_of_the_mean_size": 7.9, "mean_absolute_difference_in_changes_between_members_as_percent_of_their_mean_size": 25.0}}}, {"quantity": "the segregation energy from the second to the top layer, in eV for each atom of the first-named dopant", "methods_and_checks": ["Single points, in VASP unless another code is named, on r²SCAN+rVV10 structures that the learned potential PET-MAD searched, at 0 K with static nuclei. One-shot HSE06 is HSE06's energy and levels on r²SCAN+rVV10's orbitals, without self-consistency. Each member is in the lowest form that was found to keep its phase and its dopants' depth, and their sites in those needn't be alike. r²SCAN+rVV10's segregation energies, against 4 estimated from annealed surfaces (Y in ZrO2 and Al2O3, Ca in MgO and Mg in Al2O3): 143% off on average (our mark is 50%), and 3 are too large in size; 4 of 4 have the right sign. This missed our marks. Their trends across dopants, and the solution energies, are unchecked. A search with twice the effort, from another seed, found a lower form, by over 0.05 eV a cell, in 3 of 35 of the dopants' depths that keep their phase. The largest gain was 1.05 eV a cell, or 70% of their mean solution energy."], "members": [{"member": "monoclinic (P2₁/c), (-111)", "note": "Its record lists doubts.", "r²SCAN+rVV10": -0.529, "r²SCAN": -0.525, "PBEsol": -0.42, "LDA": -0.521, "one-shot HSE06": -0.553}, {"member": "tetragonal (P4₂/nmc), (101)", "r²SCAN+rVV10": -0.079, "r²SCAN": -0.112, "PBEsol": 0.037, "LDA": 0.204, "one-shot HSE06": -0.024}], "agreement": {"margin": 0.03, "all methods": {"on_each_member's_sign": {"agree": 1, "disagree": 1}, "on_each_pair's_order": {"agree": 1, "disagree": 0}}, "r²SCAN against r²SCAN+rVV10": {"on_each_member's_sign": {"agree": 2, "disagree": 0}, "on_each_pair's_order": {"agree": 1, "disagree": 0}, "mean_difference": -0.0145, "mean_absolute_difference_as_percent_of_the_mean_size": 6.1, "mean_absolute_difference_in_changes_between_members_as_percent_of_their_mean_size": 8.2}, "PBEsol against r²SCAN+rVV10": {"on_each_member's_sign": {"agree": 1, "disagree": 1}, "on_each_pair's_order": {"agree": 1, "disagree": 0}, "mean_difference": 0.113, "mean_absolute_difference_as_percent_of_the_mean_size": 37.0, "mean_absolute_difference_in_changes_between_members_as_percent_of_their_mean_size": 1.6}, "LDA against r²SCAN+rVV10": {"on_each_member's_sign": {"agree": 1, "disagree": 1}, "on_each_pair's_order": {"agree": 1, "disagree": 0}, "mean_difference": 0.145, "mean_absolute_difference_as_percent_of_the_mean_size": 47.9, "mean_absolute_difference_in_changes_between_members_as_percent_of_their_mean_size": 61.1}, "one-shot HSE06 against r²SCAN+rVV10": {"on_each_member's_sign": {"agree": 1, "disagree": 0, "too_close_to_tell": 1}, "on_each_pair's_order": {"agree": 1, "disagree": 0}, "mean_difference": 0.0155, "mean_absolute_difference_as_percent_of_the_mean_size": 13.0, "mean_absolute_difference_in_changes_between_members_as_percent_of_their_mean_size": 17.6}}}, {"quantity": "the solution energy in the middle, against the dopants' and the host's own compounds, in eV for each atom of the first-named dopant", "methods_and_checks": ["Single points, in VASP unless another code is named, on r²SCAN+rVV10 structures that the learned potential PET-MAD searched, at 0 K with static nuclei. One-shot HSE06 is HSE06's energy and levels on r²SCAN+rVV10's orbitals, without self-consistency. Each member is in the lowest form that was found to keep its phase and its dopants' depth, and their sites in those needn't be alike. r²SCAN+rVV10's segregation energies, against 4 estimated from annealed surfaces (Y in ZrO2 and Al2O3, Ca in MgO and Mg in Al2O3): 143% off on average (our mark is 50%), and 3 are too large in size; 4 of 4 have the right sign. This missed our marks. Their trends across dopants, and the solution energies, are unchecked. A search with twice the effort, from another seed, found a lower form, by over 0.05 eV a cell, in 3 of 35 of the dopants' depths that keep their phase. The largest gain was 1.05 eV a cell, or 70% of their mean solution energy."], "members": [{"member": "monoclinic (P2₁/c), (-111)", "note": "Its record lists doubts.", "r²SCAN+rVV10": 1.15, "r²SCAN": 1.124, "PBEsol": 1.008, "LDA": 1.061, "one-shot HSE06": 1.137}, {"member": "tetragonal (P4₂/nmc), (101)", "r²SCAN+rVV10": 0.244, "r²SCAN": 0.235, "PBEsol": 0.115, "LDA": 0.14, "one-shot HSE06": 0.226}], "agreement": {"margin": 0.03, "all methods": {"on_each_member's_sign": {"agree": 2, "disagree": 0}, "on_each_pair's_order": {"agree": 1, "disagree": 0}}, "r²SCAN against r²SCAN+rVV10": {"on_each_member's_sign": {"agree": 2, "disagree": 0}, "on_each_pair's_order": {"agree": 1, "disagree": 0}, "mean_difference": -0.0175, "mean_absolute_difference_as_percent_of_the_mean_size": 2.5, "mean_absolute_difference_in_changes_between_members_as_percent_of_their_mean_size": 1.9}, "PBEsol against r²SCAN+rVV10": {"on_each_member's_sign": {"agree": 2, "disagree": 0}, "on_each_pair's_order": {"agree": 1, "disagree": 0}, "mean_difference": -0.135, "mean_absolute_difference_as_percent_of_the_mean_size": 19.4, "mean_absolute_difference_in_changes_between_members_as_percent_of_their_mean_size": 1.4}, "LDA against r²SCAN+rVV10": {"on_each_member's_sign": {"agree": 2, "disagree": 0}, "on_each_pair's_order": {"agree": 1, "disagree": 0}, "mean_difference": -0.0965, "mean_absolute_difference_as_percent_of_the_mean_size": 13.8, "mean_absolute_difference_in_changes_between_members_as_percent_of_their_mean_size": 1.7}, "one-shot HSE06 against r²SCAN+rVV10": {"on_each_member's_sign": {"agree": 2, "disagree": 0}, "on_each_pair's_order": {"agree": 1, "disagree": 0}, "mean_difference": -0.0155, "mean_absolute_difference_as_percent_of_the_mean_size": 2.2, "mean_absolute_difference_in_changes_between_members_as_percent_of_their_mean_size": 0.6}}}, {"quantity": "the solution energy in the top layer, against the dopants' and the host's own compounds, in eV for each atom of the first-named dopant", "methods_and_checks": ["Single points, in VASP unless another code is named, on r²SCAN+rVV10 structures that the learned potential PET-MAD searched, at 0 K with static nuclei. One-shot HSE06 is HSE06's energy and levels on r²SCAN+rVV10's orbitals, without self-consistency. Each member is in the lowest form that was found to keep its phase and its dopants' depth, and their sites in those needn't be alike. r²SCAN+rVV10's segregation energies, against 4 estimated from annealed surfaces (Y in ZrO2 and Al2O3, Ca in MgO and Mg in Al2O3): 143% off on average (our mark is 50%), and 3 are too large in size; 4 of 4 have the right sign. This missed our marks. Their trends across dopants, and the solution energies, are unchecked. A search with twice the effort, from another seed, found a lower form, by over 0.05 eV a cell, in 3 of 35 of the dopants' depths that keep their phase. The largest gain was 1.05 eV a cell, or 70% of their mean solution energy."], "members": [{"member": "monoclinic (P2₁/c), (-111)", "note": "Its record lists doubts.", "r²SCAN+rVV10": 0.483, "r²SCAN": 0.466, "PBEsol": 0.463, "LDA": 0.416, "one-shot HSE06": 0.463}, {"member": "tetragonal (P4₂/nmc), (101)", "r²SCAN+rVV10": -0.101, "r²SCAN": -0.158, "PBEsol": -0.062, "LDA": 0.172, "one-shot HSE06": -0.079}], "agreement": {"margin": 0.03, "all methods": {"on_each_member's_sign": {"agree": 1, "disagree": 1}, "on_each_pair's_order": {"agree": 1, "disagree": 0}}, "r²SCAN against r²SCAN+rVV10": {"on_each_member's_sign": {"agree": 2, "disagree": 0}, "on_each_pair's_order": {"agree": 1, "disagree": 0}, "mean_difference": -0.037, "mean_absolute_difference_as_percent_of_the_mean_size": 12.7, "mean_absolute_difference_in_changes_between_members_as_percent_of_their_mean_size": 6.8}, "PBEsol against r²SCAN+rVV10": {"on_each_member's_sign": {"agree": 2, "disagree": 0}, "on_each_pair's_order": {"agree": 1, "disagree": 0}, "mean_difference": 0.0095, "mean_absolute_difference_as_percent_of_the_mean_size": 10.1, "mean_absolute_difference_in_changes_between_members_as_percent_of_their_mean_size": 10.1}, "LDA against r²SCAN+rVV10": {"on_each_member's_sign": {"agree": 1, "disagree": 1}, "on_each_pair's_order": {"agree": 1, "disagree": 0}, "mean_difference": 0.103, "mean_absolute_difference_as_percent_of_the_mean_size": 58.2, "mean_absolute_difference_in_changes_between_members_as_percent_of_their_mean_size": 58.2}, "one-shot HSE06 against r²SCAN+rVV10": {"on_each_member's_sign": {"agree": 2, "disagree": 0}, "on_each_pair's_order": {"agree": 1, "disagree": 0}, "mean_difference": 0.001, "mean_absolute_difference_as_percent_of_the_mean_size": 7.2, "mean_absolute_difference_in_changes_between_members_as_percent_of_their_mean_size": 7.2}}}, {"quantity": "the change in the top's vacuum level over the bottom's, with the dopants in the top layer, in eV", "methods_and_checks": ["Single points, in VASP unless another code is named, on r²SCAN+rVV10 structures that the learned potential PET-MAD searched, at 0 K with static nuclei. One-shot HSE06 is HSE06's energy and levels on r²SCAN+rVV10's orbitals, without self-consistency. Each member is in the lowest form that was found to keep its phase and its dopants' depth, and their sites in those needn't be alike. It hasn't been checked against measurements. A search with twice the effort, from another seed, found a lower form, by over 0.05 eV a cell, in 3 of 35 of the dopants' depths that keep their phase. The largest gain was 1.05 eV a cell, or 70% of their mean solution energy. With hydrogen on the faces, the levels depend on which of several nearly tied arrangements is lowest. In 33 of our first 94 watered films with several forms, those within 0.1 eV of each other differed by over 0.5 eV in the vacuum's step, and by up to 1.9 eV, or 30% of an ionisation energy. A doped film often has several nearly tied forms, and which is lowest can change the vacuum's step by 1 eV, or as much as its whole size."], "members": [{"member": "monoclinic (P2₁/c), (-111)", "note": "Its record lists doubts.", "r²SCAN+rVV10": -0.43, "r²SCAN": -0.43, "PBEsol": -0.45, "LDA": -0.48}, {"member": "tetragonal (P4₂/nmc), (101)", "r²SCAN+rVV10": -0.03, "r²SCAN": -0.02, "PBEsol": -0.01, "LDA": 0.0}], "agreement": {"margin": 0.05, "all methods": {"on_each_member's_sign": {"agree": 1, "disagree": 0, "too_close_to_tell": 1}, "on_each_pair's_order": {"agree": 1, "disagree": 0}}, "r²SCAN against r²SCAN+rVV10": {"on_each_member's_sign": {"agree": 1, "disagree": 0, "too_close_to_tell": 1}, "on_each_pair's_order": {"agree": 1, "disagree": 0}, "mean_difference": 0.005, "mean_absolute_difference_as_percent_of_the_mean_size": 2.2, "mean_absolute_difference_in_changes_between_members_as_percent_of_their_mean_size": 2.5}, "PBEsol against r²SCAN+rVV10": {"on_each_member's_sign": {"agree": 1, "disagree": 0, "too_close_to_tell": 1}, "on_each_pair's_order": {"agree": 1, "disagree": 0}, "mean_difference": 0.0, "mean_absolute_difference_as_percent_of_the_mean_size": 8.7, "mean_absolute_difference_in_changes_between_members_as_percent_of_their_mean_size": 10.0}, "LDA against r²SCAN+rVV10": {"on_each_member's_sign": {"agree": 1, "disagree": 0, "too_close_to_tell": 1}, "on_each_pair's_order": {"agree": 1, "disagree": 0}, "mean_difference": -0.01, "mean_absolute_difference_as_percent_of_the_mean_size": 17.4, "mean_absolute_difference_in_changes_between_members_as_percent_of_their_mean_size": 20.0}}}]}